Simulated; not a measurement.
{"formula": "C4H8Cl2NpO3", "space_group": "C2/c", "property": "infrared spectrum", "method": {"name": "r²SCAN+rVV10, from the harmonic vibrations at Γ and the Born charges, with those charges from Berry phases, and with the electronic permittivity in HSE06", "program": "dft", "known_error": "In our tests of r²SCAN on 200 measured infrared and Raman lines of 41 crystals, half of the frequencies were within 1.6% and nine in ten within 7%, soft ones worst, but no intensity was compared with a measurement; none of those tests was on a magnet."}, "notes": ["In our tests HSE06's electronic permittivity was 5% below the measured one in MnO, and 7 to 25% below PBEsol+U's in four oxides.", "By symmetry, the optical modes are 26Ag + 28Bg, seen in Raman spectra alone; and 25Au + 26Bu, seen in infrared spectra alone.", "Only a few kinds of bond are examined in naming a mode's motion, so it may also stretch others.", "The lines are at their harmonic, transverse frequencies. Stability away from Γ wasn't calculated. Intensities are areas, averaged over directions and for a mole of the formula as it's written. A relative one has the largest as 100, and is null where symmetry forbids the line. Brackets give the direction of the field that is absorbed. Only the main shares of the kinetic energy are given.", "Harmonic stretches of bonds to H lie several per cent above the real ones.", "The values leave out spin–orbit coupling.", "The remaining notes are on the crystal's structure and ground state.", "A partly filled 5f shell has several states in r²SCAN, and a calculation can end in one that is up to 0.1 eV per atom above the lowest, with another gap and another ranking of the magnetic orders.", "The ground state's moments on neptunium are the spins alone, without the orbital moments that spin–orbit coupling brings. The real moments on neptunium, and their order, may be quite different, or they may vanish.", "r²SCAN puts the filled 5f levels of neptunium too high and the empty ones too low, so the real gap may be much wider than r²SCAN's.", "With spin–orbit coupling a gap in r²SCAN+rVV10 is usually too narrow, so it needn't be nearer the real one than the gap without.", "r²SCAN+rVV10 can choose the wrong magnetic order, or give one to a crystal that really has none."], "caution": "The crystal's structure or ground state is in some doubt; see the notes after the results.", "structure": {"cell": {"a": 10.532, "b": 9.938, "c": 8.681, "beta": 110.82}, "sites": [["Np", "4e", 0, 0.0586, 0.25], ["H", "8f", 0.0752, 0.4676, 0.9368], ["H", "8f", 0.1358, 0.4033, 0.786], ["H", "8f", 0.1582, 0.3712, 0.1881], ["H", "8f", 0.1972, 0.3375, 0.4016], ["C", "8f", 0.0731, 0.4812, 0.8112], ["C", "8f", 0.1217, 0.379, 0.2909], ["O", "4e", 0, 0.2946, 0.25], ["O", "8f", 0.1772, 0.0614, 0.3275], ["Cl", "8f", 0, 0.158, 0.5549]], "relaxed_in": "r²SCAN+rVV10", "starting_structure": "a measured one from the Crystallography Open Database"}, "values": {"infrared_active_lines": 51, "strongest_line_cm-1": 974, "its_intensity_km_per_mol": 656, "total_intensity_km_per_mol": 2348, "highest_polar_longitudinal_frequency_cm-1": 3139, "lines": [{"frequency_cm-1": 45, "symmetry": "Au (∥ b)", "relative_intensity": 0, "raman_active": false, "kinetic_energy": "Cl 77%, O 16%"}, {"frequency_cm-1": 51, "symmetry": "Bg", "relative_intensity": null, "raman_active": true, "kinetic_energy": "Np 32%, C 29%, Cl 21%"}, {"frequency_cm-1": 59, "symmetry": "Bg", "relative_intensity": null, "raman_active": true, "kinetic_energy": "Cl 64%, O 18%"}, {"frequency_cm-1": 60, "symmetry": "Ag", "relative_intensity": null, "raman_active": true, "kinetic_energy": "Np 71%"}, {"frequency_cm-1": 60, "symmetry": "Bu (⊥ b)", "relative_intensity": 0, "raman_active": false, "kinetic_energy": "C 69%, H 17%", "motion": "shifts C₄H₈O groups"}, {"frequency_cm-1": 64, "symmetry": "Bg", "relative_intensity": null, "raman_active": true, "kinetic_energy": "C 45%, Np 35%"}, {"frequency_cm-1": 81, "symmetry": "Bu (⊥ b)", "relative_intensity": 1, "raman_active": false, "kinetic_energy": "C 48%, Cl 22%", "motion": "shifts C₄H₈O groups"}, {"frequency_cm-1": 84, "symmetry": "Ag", "relative_intensity": null, "raman_active": true, "kinetic_energy": "Cl 92%"}, {"frequency_cm-1": 86, "symmetry": "Bg", "relative_intensity": null, "raman_active": true, "kinetic_energy": "Np 70%"}, {"frequency_cm-1": 91, "symmetry": "Au (∥ b)", "relative_intensity": 0, "raman_active": false, "kinetic_energy": "C 61%, H 31%", "motion": "turns C₄H₈O groups"}, {"frequency_cm-1": 104, "symmetry": "Ag", "relative_intensity": null, "raman_active": true, "kinetic_energy": "C 60%, H 30%", "motion": "turns C₄H₈O groups"}, {"frequency_cm-1": 111, "symmetry": "Bu (⊥ b)", "relative_intensity": 1, "raman_active": false, "kinetic_energy": "Cl 53%, Np 22%"}, {"frequency_cm-1": 115, "symmetry": "Bg", "relative_intensity": null, "raman_active": true, "kinetic_energy": "C 65%", "motion": "shifts C₄H₈O groups"}, {"frequency_cm-1": 126, "symmetry": "Bu (⊥ b)", "relative_intensity": 16, "raman_active": false, "kinetic_energy": "C 39%, H 27%", "motion": "turns C₄H₈O groups"}, {"frequency_cm-1": 138, "symmetry": "Bg", "relative_intensity": null, "raman_active": true, "kinetic_energy": "C 40%, H 21%, O 18%"}, {"frequency_cm-1": 144, "symmetry": "Bu (⊥ b)", "relative_intensity": 41, "raman_active": false, "kinetic_energy": "Cl 61%"}, {"frequency_cm-1": 158, "symmetry": "Bg", "relative_intensity": null, "raman_active": true, "kinetic_energy": "C 35%, O 32%, H 18%", "motion": "turns C₄H₈O groups"}, {"frequency_cm-1": 164, "symmetry": "Bu (⊥ b)", "relative_intensity": 2, "raman_active": false, "kinetic_energy": "O 34%, Cl 34%, C 20%"}, {"frequency_cm-1": 170, "symmetry": "Bg", "relative_intensity": null, "raman_active": true, "kinetic_energy": "Cl 51%, O 19%, C 16%"}, {"frequency_cm-1": 172, "symmetry": "Bu (⊥ b)", "relative_intensity": 12, "raman_active": false, "kinetic_energy": "Cl 52%, O 21%"}, {"frequency_cm-1": 178, "symmetry": "Au (∥ b)", "relative_intensity": 0, "raman_active": false, "kinetic_energy": "Cl 45%, C 36%"}, {"frequency_cm-1": 181, "symmetry": "Ag", "relative_intensity": null, "raman_active": true, "kinetic_energy": "O 68%, C 20%"}, {"frequency_cm-1": 185, "symmetry": "Ag", "relative_intensity": null, "raman_active": true, "kinetic_energy": "O 44%, C 33%"}, {"frequency_cm-1": 190, "symmetry": "Bu (⊥ b)", "relative_intensity": 0, "raman_active": false, "kinetic_energy": "O 71%, C 19%"}, {"frequency_cm-1": 192, "symmetry": "Au (∥ b)", "relative_intensity": 5, "raman_active": false, "kinetic_energy": "O 47%, Cl 38%"}, {"frequency_cm-1": 197, "symmetry": "Bg", "relative_intensity": null, "raman_active": true, "kinetic_energy": "O 66%, C 15%"}, {"frequency_cm-1": 203, "symmetry": "Au (∥ b)", "relative_intensity": 4, "raman_active": false, "kinetic_energy": "O 44%, Cl 21%, C 17%"}, {"frequency_cm-1": 212, "symmetry": "Bg", "relative_intensity": null, "raman_active": true, "kinetic_energy": "Cl 75%"}, {"frequency_cm-1": 220, "symmetry": "Ag", "relative_intensity": null, "raman_active": true, "kinetic_energy": "Cl 85%"}, {"frequency_cm-1": 233, "symmetry": "Ag", "relative_intensity": null, "raman_active": true, "kinetic_energy": "Cl 96%"}, {"frequency_cm-1": 259, "symmetry": "Au (∥ b)", "relative_intensity": 4, "raman_active": false, "kinetic_energy": "Cl 92%"}, {"frequency_cm-1": 266, "symmetry": "Au (∥ b)", "relative_intensity": 0, "raman_active": false, "kinetic_energy": "H 56%, C 39%", "motion": "bends C₄H₈O groups"}, {"frequency_cm-1": 273, "symmetry": "Bu (⊥ b)", "relative_intensity": 5, "raman_active": false, "kinetic_energy": "O 68%, Cl 21%"}, {"frequency_cm-1": 281, "symmetry": "Ag", "relative_intensity": null, "raman_active": true, "kinetic_energy": "O 81%"}, {"frequency_cm-1": 282, "symmetry": "Bg", "relative_intensity": null, "raman_active": true, "kinetic_energy": "O 58%, Cl 33%"}, {"frequency_cm-1": 286, "symmetry": "Ag", "relative_intensity": null, "raman_active": true, "kinetic_energy": "H 56%, C 38%", "motion": "bends C₄H₈O groups"}, {"frequency_cm-1": 286, "symmetry": "Bu (⊥ b)", "relative_intensity": 7, "raman_active": false, "kinetic_energy": "O 87%"}, {"frequency_cm-1": 287, "symmetry": "Au (∥ b)", "relative_intensity": 12, "raman_active": false, "kinetic_energy": "O 80%, Np 17%"}, {"frequency_cm-1": 296, "symmetry": "Bg", "relative_intensity": null, "raman_active": true, "kinetic_energy": "O 80%, Np 15%"}, {"frequency_cm-1": 569, "symmetry": "Bg", "relative_intensity": null, "raman_active": true, "kinetic_energy": "H 54%, C 41%", "motion": "bends C₄H₈O groups"}, {"frequency_cm-1": 573, "symmetry": "Bu (⊥ b)", "relative_intensity": 0, "raman_active": false, "kinetic_energy": "H 53%, C 42%", "motion": "bends C₄H₈O groups"}, {"frequency_cm-1": 682, "symmetry": "Au (∥ b)", "relative_intensity": 4, "raman_active": false, "kinetic_energy": "C 43%, H 34%, O 23%", "motion": "bends C₄H₈O groups"}, {"frequency_cm-1": 686, "symmetry": "Ag", "relative_intensity": null, "raman_active": true, "kinetic_energy": "C 44%, H 33%, O 23%", "motion": "bends C₄H₈O groups"}, {"frequency_cm-1": 836, "symmetry": "Ag", "relative_intensity": null, "raman_active": true, "kinetic_energy": "O 54%, C 37%", "motion": "stretches C–O symmetrically"}, {"frequency_cm-1": 840, "symmetry": "Au (∥ b)", "relative_intensity": 52, "raman_active": false, "kinetic_energy": "C 49%, O 36%, H 15%", "motion": "stretches C–O symmetrically"}, {"frequency_cm-1": 843, "symmetry": "Bu (⊥ b)", "relative_intensity": 7, "raman_active": false, "kinetic_energy": "C 38%, H 35%, O 27%", "motion": "bends C₄H₈O groups"}, {"frequency_cm-1": 845, "symmetry": "Bg", "relative_intensity": null, "raman_active": true, "kinetic_energy": "C 37%, H 36%, O 27%", "motion": "bends C₄H₈O groups"}, {"frequency_cm-1": 850, "symmetry": "Au (∥ b)", "relative_intensity": 5, "raman_active": false, "kinetic_energy": "H 49%, C 27%, O 24%", "motion": "bends C₄H₈O groups"}, {"frequency_cm-1": 851, "symmetry": "Ag", "relative_intensity": null, "raman_active": true, "kinetic_energy": "H 58%, C 34%", "motion": "bends C₄H₈O groups"}, {"frequency_cm-1": 871, "symmetry": "Au (∥ b)", "relative_intensity": 8, "raman_active": false, "kinetic_energy": "O 93%", "motion": "stretches Np–O"}, {"frequency_cm-1": 882, "symmetry": "Ag", "relative_intensity": null, "raman_active": true, "kinetic_energy": "O 91%", "motion": "stretches Np–O"}, {"frequency_cm-1": 910, "symmetry": "Bu (⊥ b)", "relative_intensity": 0, "raman_active": false, "kinetic_energy": "H 65%, C 32%", "motion": "bends C₄H₈O groups"}, {"frequency_cm-1": 913, "symmetry": "Bg", "relative_intensity": null, "raman_active": true, "kinetic_energy": "H 63%, C 33%", "motion": "bends C₄H₈O groups"}, {"frequency_cm-1": 932, "symmetry": "Ag", "relative_intensity": null, "raman_active": true, "kinetic_energy": "C 68%, H 32%", "motion": "stretches C–C symmetrically"}, {"frequency_cm-1": 933, "symmetry": "Au (∥ b)", "relative_intensity": 2, "raman_active": false, "kinetic_energy": "C 68%, H 32%", "motion": "stretches C–C symmetrically"}, {"frequency_cm-1": 954, "symmetry": "Bu (⊥ b)", "relative_intensity": 17, "raman_active": false, "kinetic_energy": "H 43%, C 29%, O 25%", "motion": "bends C₄H₈O groups"}, {"frequency_cm-1": 962, "symmetry": "Bg", "relative_intensity": null, "raman_active": true, "kinetic_energy": "H 51%, C 36%", "motion": "bends C₄H₈O groups"}, {"frequency_cm-1": 973, "symmetry": "Bg", "relative_intensity": null, "raman_active": true, "kinetic_energy": "O 82%", "motion": "stretches Np–O"}, {"frequency_cm-1": 974, "symmetry": "Bu (⊥ b)", "relative_intensity": 100, "raman_active": false, "kinetic_energy": "O 62%, C 20%", "motion": "stretches Np–O"}, {"frequency_cm-1": 998, "symmetry": "Bg", "relative_intensity": null, "raman_active": true, "kinetic_energy": "C 60%, H 27%"}, {"frequency_cm-1": 1005, "symmetry": "Bu (⊥ b)", "relative_intensity": 0, "raman_active": false, "kinetic_energy": "C 53%, H 25%, O 20%"}, {"frequency_cm-1": 1044, "symmetry": "Au (∥ b)", "relative_intensity": 0, "raman_active": false, "kinetic_energy": "H 60%, C 39%", "motion": "bends C₄H₈O groups"}, {"frequency_cm-1": 1046, "symmetry": "Ag", "relative_intensity": null, "raman_active": true, "kinetic_energy": "H 59%, C 40%", "motion": "bends C₄H₈O groups"}, {"frequency_cm-1": 1145, "symmetry": "Ag", "relative_intensity": null, "raman_active": true, "kinetic_energy": "H 54%, C 46%", "motion": "bends C₄H₈O groups"}, {"frequency_cm-1": 1148, "symmetry": "Au (∥ b)", "relative_intensity": 0, "raman_active": false, "kinetic_energy": "H 54%, C 45%", "motion": "bends C₄H₈O groups"}, {"frequency_cm-1": 1178, "symmetry": "Ag", "relative_intensity": null, "raman_active": true, "kinetic_energy": "H 60%, C 38%", "motion": "bends C₄H₈O groups"}, {"frequency_cm-1": 1179, "symmetry": "Au (∥ b)", "relative_intensity": 5, "raman_active": false, "kinetic_energy": "H 58%, C 39%", "motion": "bends C₄H₈O groups"}, {"frequency_cm-1": 1183, "symmetry": "Bu (⊥ b)", "relative_intensity": 3, "raman_active": false, "kinetic_energy": "H 79%, C 15%", "motion": "bends C₄H₈O groups"}, {"frequency_cm-1": 1185, "symmetry": "Bg", "relative_intensity": null, "raman_active": true, "kinetic_energy": "H 79%, C 15%", "motion": "bends C₄H₈O groups"}, {"frequency_cm-1": 1245, "symmetry": "Ag", "relative_intensity": null, "raman_active": true, "kinetic_energy": "H 84%, C 15%", "motion": "bends C₄H₈O groups"}, {"frequency_cm-1": 1254, "symmetry": "Au (∥ b)", "relative_intensity": 0, "raman_active": false, "kinetic_energy": "H 84%", "motion": "bends C₄H₈O groups"}, {"frequency_cm-1": 1261, "symmetry": "Bg", "relative_intensity": null, "raman_active": true, "kinetic_energy": "H 82%, C 17%", "motion": "bends C₄H₈O groups"}, {"frequency_cm-1": 1264, "symmetry": "Bu (⊥ b)", "relative_intensity": 4, "raman_active": false, "kinetic_energy": "H 81%, C 18%", "motion": "bends C₄H₈O groups"}, {"frequency_cm-1": 1305, "symmetry": "Bu (⊥ b)", "relative_intensity": 0, "raman_active": false, "kinetic_energy": "H 71%, C 28%", "motion": "bends C₄H₈O groups"}, {"frequency_cm-1": 1306, "symmetry": "Bg", "relative_intensity": null, "raman_active": true, "kinetic_energy": "H 69%, C 30%", "motion": "bends C₄H₈O groups"}, {"frequency_cm-1": 1328, "symmetry": "Ag", "relative_intensity": null, "raman_active": true, "kinetic_energy": "H 77%, C 23%", "motion": "bends C₄H₈O groups"}, {"frequency_cm-1": 1329, "symmetry": "Au (∥ b)", "relative_intensity": 0, "raman_active": false, "kinetic_energy": "H 78%, C 22%", "motion": "bends C₄H₈O groups"}, {"frequency_cm-1": 1357, "symmetry": "Bg", "relative_intensity": null, "raman_active": true, "kinetic_energy": "H 74%, C 20%", "motion": "bends C₄H₈O groups"}, {"frequency_cm-1": 1360, "symmetry": "Bu (⊥ b)", "relative_intensity": 5, "raman_active": false, "kinetic_energy": "H 75%, C 20%", "motion": "bends C₄H₈O groups"}, {"frequency_cm-1": 1372, "symmetry": "Au (∥ b)", "relative_intensity": 5, "raman_active": false, "kinetic_energy": "H 75%, C 24%", "motion": "bends C₄H₈O groups"}, {"frequency_cm-1": 1374, "symmetry": "Ag", "relative_intensity": null, "raman_active": true, "kinetic_energy": "H 75%, C 25%", "motion": "bends C₄H₈O groups"}, {"frequency_cm-1": 1463, "symmetry": "Bu (⊥ b)", "relative_intensity": 1, "raman_active": false, "kinetic_energy": "H 92%", "motion": "bends C₄H₈O groups"}, {"frequency_cm-1": 1466, "symmetry": "Au (∥ b)", "relative_intensity": 1, "raman_active": false, "kinetic_energy": "H 91%", "motion": "bends C₄H₈O groups"}, {"frequency_cm-1": 1472, "symmetry": "Bg", "relative_intensity": null, "raman_active": true, "kinetic_energy": "H 92%", "motion": "bends C₄H₈O groups"}, {"frequency_cm-1": 1480, "symmetry": "Ag", "relative_intensity": null, "raman_active": true, "kinetic_energy": "H 92%", "motion": "bends C₄H₈O groups"}, {"frequency_cm-1": 1486, "symmetry": "Bg", "relative_intensity": null, "raman_active": true, "kinetic_energy": "H 92%", "motion": "bends C₄H₈O groups"}, {"frequency_cm-1": 1489, "symmetry": "Bu (⊥ b)", "relative_intensity": 2, "raman_active": false, "kinetic_energy": "H 92%", "motion": "bends C₄H₈O groups"}, {"frequency_cm-1": 1496, "symmetry": "Ag", "relative_intensity": null, "raman_active": true, "kinetic_energy": "H 90%", "motion": "bends C₄H₈O groups"}, {"frequency_cm-1": 1500, "symmetry": "Au (∥ b)", "relative_intensity": 0, "raman_active": false, "kinetic_energy": "H 91%", "motion": "bends C₄H₈O groups"}, {"frequency_cm-1": 3047, "symmetry": "Bg", "relative_intensity": null, "raman_active": true, "kinetic_energy": "H 94%", "motion": "stretches C–H"}, {"frequency_cm-1": 3047, "symmetry": "Bu (⊥ b)", "relative_intensity": 6, "raman_active": false, "kinetic_energy": "H 94%", "motion": "stretches C–H"}, {"frequency_cm-1": 3047, "symmetry": "Au (∥ b)", "relative_intensity": 0, "raman_active": false, "kinetic_energy": "H 94%", "motion": "stretches C–H"}, {"frequency_cm-1": 3048, "symmetry": "Ag", "relative_intensity": null, "raman_active": true, "kinetic_energy": "H 94%", "motion": "stretches C–H"}, {"frequency_cm-1": 3056, "symmetry": "Au (∥ b)", "relative_intensity": 3, "raman_active": false, "kinetic_energy": "H 94%", "motion": "stretches C–H"}, {"frequency_cm-1": 3057, "symmetry": "Ag", "relative_intensity": null, "raman_active": true, "kinetic_energy": "H 94%", "motion": "stretches C–H symmetrically"}, {"frequency_cm-1": 3063, "symmetry": "Bu (⊥ b)", "relative_intensity": 8, "raman_active": false, "kinetic_energy": "H 95%", "motion": "stretches C–H symmetrically"}, {"frequency_cm-1": 3067, "symmetry": "Bg", "relative_intensity": null, "raman_active": true, "kinetic_energy": "H 95%", "motion": "stretches C–H symmetrically"}, {"frequency_cm-1": 3123, "symmetry": "Au (∥ b)", "relative_intensity": 0, "raman_active": false, "kinetic_energy": "H 91%", "motion": "stretches C–H"}, {"frequency_cm-1": 3124, "symmetry": "Ag", "relative_intensity": null, "raman_active": true, "kinetic_energy": "H 91%", "motion": "stretches C–H antisymmetrically"}, {"frequency_cm-1": 3127, "symmetry": "Bg", "relative_intensity": null, "raman_active": true, "kinetic_energy": "H 91%", "motion": "stretches C–H antisymmetrically"}, {"frequency_cm-1": 3127, "symmetry": "Bu (⊥ b)", "relative_intensity": 3, "raman_active": false, "kinetic_energy": "H 91%", "motion": "stretches C–H antisymmetrically"}, {"frequency_cm-1": 3136, "symmetry": "Ag", "relative_intensity": null, "raman_active": true, "kinetic_energy": "H 91%", "motion": "stretches C–H antisymmetrically"}, {"frequency_cm-1": 3138, "symmetry": "Au (∥ b)", "relative_intensity": 0, "raman_active": false, "kinetic_energy": "H 91%", "motion": "stretches C–H antisymmetrically"}, {"frequency_cm-1": 3138, "symmetry": "Bg", "relative_intensity": null, "raman_active": true, "kinetic_energy": "H 91%", "motion": "stretches C–H antisymmetrically"}, {"frequency_cm-1": 3139, "symmetry": "Bu (⊥ b)", "relative_intensity": 2, "raman_active": false, "kinetic_energy": "H 91%", "motion": "stretches C–H antisymmetrically"}]}, "ground_state": {"method": "r²SCAN+rVV10", "program": "dft", "energy_above_hull_meV_per_atom": 171, "magnetic_order": "antiferromagnetic", "kind_of_order_is_decided_in_this_method": false}, "notes_on_the_results": {"notes": ["The Born charges, as means over directions and each element's atoms, are 4.63 for Np, 0.01 for H, 0.32 for C, −1.16 for O and −1.26 for Cl. A line's dipole needn't follow from the mean Born charges, since their principal values run from 3.82 to 5.98 for Np, from −0.12 to 1.24 for C, from −2.36 to −0.41 for O and from −2.55 to −0.30 for Cl.", "The remaining notes are on the crystal's structure and ground state.", "Its volume ends 6% smaller than in the measured structure from which it began. The calculation leaves out thermal and zero-point expansion.", "The magnetic order is undecided, since the lowest states are too close to rank with confidence.", "The gap depends on the order: in r²SCAN+rVV10 and on the same k-points, another state, with a net moment of 1.0 μB per formula unit, has a gap that is 0.15 eV narrower."]}, "run_times": {"this_property": ["r²SCAN+rVV10 finite-difference Γ-point phonons with their ground state, 2 runs (36 atoms, spin-polarised): 2.0 h (60 k-points) and 4.3 h (245 k-points) on 16 vCPUs (AMD EPYC).", "r²SCAN+rVV10 single point with Berry-phase polarisation, 55 runs (36 atoms, 5×5×5 k-mesh, spin-polarised): 2.7 to 10 min each on 16 vCPUs, summing to 4.9 h.", "HSE06 single point (36 atoms, 18 k-points, spin-polarised): 4.2 min on 16 vCPUs (AMD EPYC).", "HSE06 DFPT permittivity and Born charges with their ground state, stopped by an error (36 atoms, 18 k-points, spin-polarised): 7.2 min on 32 vCPUs (AMD EPYC).", "HSE06 DFPT permittivity and Born charges with their ground state (36 atoms, 18 k-points, spin-polarised): 25 min on 32 vCPUs (AMD EPYC).", "Together these used 197 vCPU-hours."]}}